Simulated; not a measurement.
{"material": "amorphous SiO₂/largely crystalline HfO₂ with an oxide layer of 75% Ag and 25% Mg", "family": "dipole layers between amorphous silica and largely crystalline hafnia", "design": {"dopant": "Mg", "codopant": "Ag", "share": 75}, "added_cations_1e14_per_cm2": {"Ag": 5.44, "Mg": 1.81}, "method": "Learned potentials made this structure. NEP89 quenched the two films, and PET-MAD relaxed them, and then, with every mass set to 25 u, melted the middle of the stack at 5000 K, held it at 3200 K for 4.5 ps, cooled it to 1400 K in 9 ps and then to 100 K, and relaxed it. r²SCAN at 500 eV (PAW, Γ point, dipole correction) then relaxed it for up to 12 steps, towards 0.12 eV/Å. Atoms tagged 0 stayed where the potentials put them, and those tagged 2 moved as one body. The undoped stacks' and crystalline oxides' values were calculated beforehand in the DFT code, with the same PAW files. A threshold shift is the vacuum step of a blank, which is the same stack with a layer of HfO₂, less this stack's.", "check_against_measurements": "This method missed its check: for six elements, differences between mean shifts were 0.32 V off, where 0.25 was allowed and predicting no change gives 0.44. That supports a large change's direction, and not its size. The other quantities are unchecked. No measured shift was compared for Ag.", "limits": "There is no silicon channel, gate metal or fixed charge, and the layer was put at the interface by hand. The potentials have no explicit long-range electrostatics. PET-MAD's energies favour large dipoles more than r²SCAN's do, so it probably exaggerates differences between layers. The slab's free faces can set its gap. The melt's height is fixed by an assumed volume for each oxide, which the added thickness mostly repeats.", "note": "This is one small glass. Its step scatters from glass to glass by 0.6 to 1.2 V, depending on the layer, so only the mean of many is a prediction. A state's shares are as the DFT code divides it among the atoms, and another division would give other shares.", "zero_of_the_shifts": "The blank only adds HfO₂ to HfO₂, which should shift nothing, yet its vacuum step lies 0.26 ± 0.05 V from that of the stack with no layer, for an unknown cause. So the zero of these shifts is unsure by about that much, and those from the blank were mostly more negative than the measured ones.", "threshold_shift_of_all_cells_V": {"mean": -0.831, "standard_error": 0.078, "cells": 123, "mean_from_the_stack_with_no_layer": -0.569}, "r2SCAN": {"vacuum_step_hafnia_less_silica_eV": -1.204, "slab_gap_eV": 2.251, "highest_filled_state_shares": {"O": 0.46, "Si": 0.0, "Hf": 0.05, "Ag": 0.49, "Mg": 0.0}, "lowest_empty_state_shares": {"O": 0.39, "Si": 0.01, "Hf": 0.07, "Ag": 0.52, "Mg": 0.01}, "threshold_shift_V": 0.101, "largest_force_left_eV_per_angstrom": 0.117, "dopants": {"Ag": {"effective_coordination_number": 3.19, "oxygen_bond_angstrom": 2.321, "share_of_its_oxygens_on_Si": 0.29, "share_of_its_oxygens_on_Hf": 0.82}, "Mg": {"effective_coordination_number": 3.71, "oxygen_bond_angstrom": 1.957, "share_of_its_oxygens_on_Si": 0.75, "share_of_its_oxygens_on_Hf": 0.62}}, "Si_O_Si_bridges": 42, "oxygens_on_one_Si": 12, "O_O_bonds": 0}, "structure_from_the_learned_potentials": {"cell_angstrom": [10.5, 10.5, 28.0], "elements": "O Si O Si O O Si Si O Si O Si O O O O Si O O O O Si Si O O O Si O O O O O Si O O O O Si O O O O Si O O Si Si Si O O O Si O O Si O O O O O O Si Si O O O O O Si Si Si Si O O O O O Hf O Hf O Hf O O O O Hf O O O Hf O O O Hf Hf O O O O O Hf O O O Hf O O O O O Hf Hf Hf Hf Hf Hf O O Hf O O O O Hf Hf O Hf O O Hf O Hf O O O O Hf Hf Hf O O O O O O Ag Ag Ag O O Mg Ag Mg O Ag Ag", "tags": "1100011110000011101010000110011010101000100101000000110010011111111111001212111211112212122112111112212212221221121221222122121222221111221212111111111111111", "positions_angstrom": [[1.604, 9.139, 15.302], [7.074, 3.711, 10.607], [5.775, 4.204, 5.326], [0.482, 7.724, 5.97], [7.397, 4.171, 7.336], [2.719, 3.813, 9.82], [6.537, 0.12, 11.143], [8.262, 9.312, 15.225], [6.018, 3.517, 11.802], [7.151, 4.893, 5.889], [1.87, 5.605, 8.205], [2.647, 4.184, 8.215], [4.549, 8.046, 6.227], [10.038, 4.964, 7.201], [6.912, 2.617, 9.424], [6.904, 5.154, 9.922], [6.33, 6.573, 9.595], [0.224, 9.252, 5.425], [7.558, 7.681, 9.572], [6.677, 8.81, 7.34], [7.697, 0.83, 11.921], [1.114, 0.074, 5.878], [10.056, 5.0, 5.57], [2.691, 8.866, 8.131], [0.391, 0.531, 7.246], [2.806, 5.656, 11.813], [2.156, 4.287, 11.273], [0.072, 7.45, 7.545], [1.223, 1.496, 5.097], [10.017, 5.841, 9.621], [5.764, 1.772, 14.079], [8.544, 4.627, 5.065], [2.562, 9.064, 9.719], [0.797, 4.043, 5.089], [0.568, 4.379, 11.434], [3.434, 2.932, 5.381], [6.858, 10.197, 9.61], [5.918, 7.465, 6.858], [4.088, 4.281, 7.48], [10.306, 6.548, 5.087], [8.712, 0.327, 14.838], [8.363, 1.619, 7.431], [0.286, 5.98, 8.226], [8.649, 3.801, 11.045], [2.669, 10.062, 5.931], [9.666, 5.08, 11.004], [9.507, 0.617, 8.053], [7.537, 9.067, 8.686], [5.611, 6.534, 8.151], [2.092, 7.518, 5.918], [8.942, 9.605, 8.158], [4.738, 3.371, 6.283], [9.918, 9.471, 11.245], [9.917, 1.084, 9.567], [7.131, 2.637, 7.821], [1.788, 3.089, 7.343], [9.118, 6.206, 12.03], [5.706, 2.26, 7.054], [6.842, 6.506, 5.921], [3.711, 8.011, 12.558], [1.661, 10.335, 10.07], [0.204, 0.241, 10.737], [4.837, 8.359, 11.406], [5.312, 6.948, 10.788], [2.604, 3.122, 12.362], [1.974, 7.769, 10.548], [6.156, 9.155, 11.925], [0.632, 1.273, 11.966], [1.682, 1.796, 13.062], [2.345, 7.204, 12.03], [1.808, 2.898, 5.705], [3.081, 8.616, 6.565], [0.921, 2.212, 14.431], [2.157, 8.993, 22.931], [0.184, 3.045, 17.19], [5.657, 8.991, 22.927], [5.308, 2.611, 18.544], [2.24, 6.564, 17.544], [9.318, 8.694, 16.35], [3.908, 2.594, 22.493], [0.503, 0.543, 17.051], [4.002, 1.064, 18.792], [1.16, 7.353, 13.1], [2.284, 5.409, 19.205], [3.91, 4.063, 21.102], [7.41, 4.062, 21.111], [3.873, 4.199, 18.682], [2.166, 6.55, 22.875], [8.823, 8.309, 14.028], [0.407, 4.066, 21.114], [7.407, 2.589, 22.497], [9.501, 10.435, 19.256], [5.464, 10.219, 19.141], [9.157, 6.549, 22.882], [0.316, 7.786, 14.846], [2.061, 9.693, 17.194], [5.911, 6.921, 17.225], [2.527, 2.612, 18.737], [3.524, 8.115, 17.396], [2.161, 3.742, 22.923], [7.412, 1.337, 20.911], [9.434, 8.632, 18.383], [3.916, 6.592, 20.916], [0.4, 1.34, 20.916], [8.607, 3.03, 14.646], [5.66, 5.181, 21.399], [0.405, 9.312, 21.117], [7.41, 6.59, 20.92], [7.613, 4.458, 18.095], [3.906, 9.311, 21.11], [9.156, 3.741, 22.931], [7.105, 6.355, 18.686], [0.482, 1.682, 18.809], [3.909, 7.843, 22.503], [4.667, 2.188, 12.568], [0.407, 7.845, 22.51], [9.158, 5.182, 21.406], [2.145, 0.099, 19.151], [5.659, 1.298, 22.863], [7.408, 7.842, 22.507], [3.906, 1.337, 20.911], [8.124, 1.725, 17.194], [7.41, 9.309, 21.112], [5.659, 6.547, 22.876], [9.805, 1.877, 15.835], [0.406, 2.594, 22.501], [5.492, 5.257, 19.358], [5.658, 10.425, 21.394], [0.41, 6.592, 20.925], [9.156, 8.993, 22.935], [2.156, 10.429, 21.4], [5.655, 3.74, 22.923], [5.633, 8.856, 17.445], [7.381, 8.49, 18.453], [9.397, 2.782, 19.445], [9.146, 6.665, 18.81], [2.156, 1.302, 22.867], [9.156, 10.429, 21.4], [7.58, 2.593, 18.861], [2.161, 5.182, 21.401], [3.928, 0.142, 16.959], [9.154, 1.299, 22.874], [0.957, 8.194, 18.026], [0.975, 6.326, 15.97], [6.714, 9.327, 15.761], [5.136, 0.939, 11.207], [10.204, 4.952, 18.083], [5.993, 1.518, 16.24], [3.859, 9.732, 14.485], [3.053, 0.979, 13.304], [4.094, 9.206, 10.252], [7.685, 1.596, 13.625], [8.777, 4.842, 13.647], [8.872, 8.151, 12.03], [3.466, 5.002, 16.924], [7.248, 4.167, 15.975], [2.068, 3.68, 15.804]]}, "structure_after_r2SCAN": {"cell_angstrom": [10.5, 10.5, 28.0], "elements": "O Si O Si O O Si Si O Si O Si O O O O Si O O O O Si Si O O O Si O O O O O Si O O O O Si O O O O Si O O Si Si Si O O O Si O O Si O O O O O O Si Si O O O O O Si Si Si Si O O O O O Hf O Hf O Hf O O O O Hf O O O Hf O O O Hf Hf O O O O O Hf O O O Hf O O O O O Hf Hf Hf Hf Hf Hf O O Hf O O O O Hf Hf O Hf O O Hf O Hf O O O O Hf Hf Hf O O O O O O Ag Ag Ag O O Mg Ag Mg O Ag Ag", "tags": "1100011110000011101010000110011010101000100101000000110010011111111111001212111211112212122112111112212212221221121221222122121222221111221212111111111111111", "positions_angstrom": [[2.161, 9.038, 15.19], [7.117, 3.711, 10.594], [5.775, 4.204, 5.326], [0.482, 7.724, 5.97], [7.397, 4.171, 7.336], [2.808, 3.798, 9.794], [6.609, 0.103, 11.2], [8.721, 9.256, 15.162], [6.106, 3.557, 11.834], [7.151, 4.893, 5.889], [1.87, 5.605, 8.205], [2.647, 4.184, 8.215], [4.549, 8.046, 6.227], [10.038, 4.964, 7.201], [6.902, 2.62, 9.418], [6.954, 5.156, 9.922], [6.383, 6.574, 9.575], [0.224, 9.252, 5.425], [7.611, 7.644, 9.477], [6.677, 8.81, 7.34], [7.787, 0.812, 11.95], [1.114, 0.074, 5.878], [10.056, 5.0, 5.57], [2.691, 8.866, 8.131], [0.391, 0.531, 7.246], [2.794, 5.65, 11.78], [2.24, 4.239, 11.243], [0.072, 7.45, 7.545], [1.223, 1.496, 5.097], [10.073, 5.812, 9.647], [5.965, 1.716, 14.108], [8.544, 4.627, 5.065], [2.614, 9.103, 9.704], [0.797, 4.043, 5.089], [0.652, 4.204, 11.356], [3.434, 2.932, 5.381], [6.871, 10.151, 9.663], [5.918, 7.465, 6.858], [4.088, 4.281, 7.48], [10.306, 6.548, 5.087], [9.139, 0.271, 14.756], [8.363, 1.619, 7.431], [0.286, 5.98, 8.226], [8.704, 3.725, 10.983], [2.669, 10.062, 5.931], [9.759, 4.955, 10.987], [9.507, 0.617, 8.053], [7.537, 9.067, 8.686], [5.611, 6.534, 8.151], [2.092, 7.518, 5.918], [8.942, 9.605, 8.158], [4.738, 3.371, 6.283], [10.074, 9.479, 11.218], [9.95, 1.095, 9.557], [7.131, 2.637, 7.821], [1.788, 3.089, 7.343], [9.314, 6.036, 12.093], [5.706, 2.26, 7.054], [6.842, 6.506, 5.921], [3.746, 7.975, 12.531], [1.752, 10.406, 10.012], [0.298, 0.274, 10.701], [4.875, 8.372, 11.404], [5.388, 6.985, 10.778], [2.767, 3.112, 12.325], [2.002, 7.801, 10.514], [6.092, 9.224, 12.03], [0.768, 1.29, 11.929], [1.86, 1.78, 12.998], [2.405, 7.21, 11.971], [1.808, 2.898, 5.705], [3.081, 8.616, 6.565], [1.14, 2.254, 14.361], [2.758, 8.855, 22.832], [0.716, 2.931, 17.108], [6.259, 8.853, 22.828], [5.874, 2.476, 18.445], [2.803, 6.426, 17.436], [9.808, 8.696, 16.311], [4.509, 2.456, 22.394], [1.054, 0.449, 16.961], [4.576, 0.904, 18.693], [1.165, 7.413, 12.99], [2.886, 5.294, 19.099], [4.512, 3.925, 21.003], [8.011, 3.924, 21.012], [4.443, 4.068, 18.581], [2.767, 6.412, 22.776], [9.278, 8.201, 14.049], [1.008, 3.928, 21.016], [8.008, 2.451, 22.399], [10.063, 10.283, 19.184], [6.035, 10.073, 19.034], [9.758, 6.411, 22.784], [0.772, 7.747, 14.956], [2.592, 9.602, 17.082], [6.556, 6.726, 17.014], [3.108, 2.477, 18.633], [4.089, 7.956, 17.338], [2.762, 3.604, 22.824], [8.013, 1.199, 20.812], [9.956, 8.513, 18.322], [4.517, 6.453, 20.818], [1.001, 1.202, 20.818], [8.784, 2.975, 14.807], [6.261, 5.042, 21.3], [1.006, 9.174, 21.018], [8.012, 6.452, 20.821], [8.212, 4.305, 17.99], [4.507, 9.173, 21.011], [9.757, 3.602, 22.832], [7.692, 6.187, 18.574], [1.087, 1.583, 18.708], [4.51, 7.704, 22.405], [4.831, 2.194, 12.614], [1.008, 7.707, 22.412], [9.759, 5.043, 21.308], [2.727, -0.048, 19.048], [6.26, 1.159, 22.764], [8.009, 7.704, 22.408], [4.508, 1.198, 20.812], [8.595, 1.54, 17.199], [8.011, 9.171, 21.014], [6.26, 6.409, 22.778], [10.134, 1.833, 15.818], [1.007, 2.455, 22.402], [6.078, 5.118, 19.245], [6.26, 10.287, 21.295], [1.011, 6.454, 20.826], [9.757, 8.854, 22.836], [2.757, 10.29, 21.301], [6.256, 3.601, 22.825], [6.158, 8.693, 17.35], [7.906, 8.313, 18.364], [9.993, 2.647, 19.372], [9.726, 6.522, 18.717], [2.757, 1.163, 22.769], [9.757, 10.291, 21.302], [8.166, 2.484, 18.836], [2.762, 5.044, 21.302], [4.481, -0.02, 16.867], [9.755, 1.16, 22.775], [1.463, 8.057, 17.812], [1.576, 6.188, 15.81], [7.184, 9.251, 15.7], [5.247, 0.999, 11.211], [10.72, 4.841, 17.889], [6.374, 1.88, 16.223], [4.464, 9.869, 14.375], [3.212, 0.949, 13.264], [4.134, 9.222, 10.251], [7.93, 1.53, 13.671], [9.022, 4.696, 13.705], [9.751, 7.931, 12.166], [4.048, 4.866, 16.816], [7.24, 4.612, 15.894], [2.511, 3.638, 15.664]]}, "run_times": ["melt and quench of 2 cells with the learned potential PET-MAD, 64 runs (157 atoms): 2,581 to 6,597 s each on 4 vCPUs (AMD EPYC, Intel Xeon).", "r²SCAN relaxation, 125 runs (157 atoms): 120 to 1,118 s each on 16 vCPUs (AMD EPYC, Intel Xeon).", "HSE06 single point, 4 runs (157 atoms): 373 to 488 s each on 16 vCPUs (AMD EPYC)."]}